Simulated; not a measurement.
{"formula": "Zr5PdZn4", "space_group": "P4/mmm", "property": "electric field gradients and quadrupole couplings", "method": {"name": "r²SCAN", "program": "our DFT code", "known_error": "In our tests on 74 crystals, none a known magnet or with a U, 83 quadrupole couplings lay typically 10% from the measured ones, but small ones can be far off, and in four salts with nearly degenerate d orbitals Fe's Mössbauer splittings were mostly 1.6 to 3 times too large."}, "notes": ["The gradients are for atoms at rest. Vzz is the tensor's principal value of largest size. A coupling is the size of eQVzz/h, for the isotope's tabulated quadrupole moment Q (Stone, IAEA, INDC(NDS)-0833, 2021). A site's number counts its element's sites in the structure's order.", "The gradient at Pd is what is left of large parts that cancel. In our repeats of gradients over 0.3 × 10²¹ V/m² that passed our other checks, our DFT code's and VASP's sizes differed by over a quarter at 3 of 36 sites of Pd and 12 of 55 of Pt.", "The gradients are those of the magnetic state, whose order, uneven filling of the orbitals or slight distortion can give a site a gradient or an asymmetry that the structure's symmetry forbids. Where it makes a site's atoms differ, the largest is given. An NQR line leaves out the hyperfine field of that order, which would split it."], "caution": "Some of these results are doubtful; see the notes after them.", "values": {"sites": {"Zr1": {"Vzz_1e21_V_per_m2": -0.65, "asymmetry": 0.0, "isotope": "91Zr", "quadrupole_coupling_size_MHz": 2.78, "highest_NQR_line_MHz": 0.834}, "Zr2": {"Vzz_1e21_V_per_m2": -0.59, "asymmetry": 0.0, "isotope": "91Zr", "quadrupole_coupling_size_MHz": 2.51, "highest_NQR_line_MHz": 0.752}, "Zr3": {"Vzz_1e21_V_per_m2": -0.83, "asymmetry": 0.0, "isotope": "91Zr", "quadrupole_coupling_size_MHz": 3.52, "highest_NQR_line_MHz": 1.06}, "Pd": {"Vzz_1e21_V_per_m2": -6.96, "asymmetry": 0.0, "isotope": "105Pd", "quadrupole_coupling_size_MHz": 111, "highest_NQR_line_MHz": 33.3}, "Zn1": {"Vzz_1e21_V_per_m2": 0.11, "asymmetry": 0.0, "Vzz_axis": "along c", "isotope": "67Zn", "quadrupole_coupling_size_MHz": 0.333, "highest_NQR_line_MHz": 0.1}, "Zn2": {"Vzz_1e21_V_per_m2": 0.26, "asymmetry": 0.0, "Vzz_axis": "along c", "isotope": "67Zn", "quadrupole_coupling_size_MHz": 0.78, "highest_NQR_line_MHz": 0.234}}}, "structure": {"cell": {"a": 3.325, "c": 16.648}, "sites": [["Zr", "1a", 0, 0, 0], ["Zr", "2g", 0, 0, 0.1994], ["Zr", "2g", 0, 0, 0.3992], ["Pd", "1d", 0.5, 0.5, 0.5], ["Zn", "2h", 0.5, 0.5, 0.0997], ["Zn", "2h", 0.5, 0.5, 0.2989]], "relaxed_in": "r²SCAN", "starting_structure": "a calculated one from the Alexandria database"}, "ground_state": {"method": "r²SCAN", "program": "our DFT code", "energy_above_hull_meV_per_atom": 27, "magnetic_order": "ferromagnetic", "kind_of_order_is_decided_in_this_method": false}, "notes_on_the_results": {"notes": ["At Zr1, Zr2, Zr3 and Pd, a coarser mesh of k-points may change the gradient by up to a quarter, or by 0.04 × 10²¹ V/m² where it is small.", "The remaining notes are on the crystal's structure and ground state.", "The magnetic order is undecided, since the lowest states are too close to rank with confidence. DFT often gives a metal weak moments that the real one lacks, so this one's may not be real."]}, "run_times": {"this_property": ["Our DFT code, r²SCAN single point with electric field gradients, 2 runs (10 atoms, spin-polarised): 35 s (1,024 k-points) and 75 s (2,166 k-points) on 16 vCPUs (AMD EPYC)."]}}